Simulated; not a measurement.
{"formula": "TbMnO3", "space_group": "Pnma", "property": "relaxed structure and ground state", "method": {"name": "PBE", "program": "our DFT code", "in_general": "The crystal is relaxed with density functional theory in our DFT code, a plane-wave PAW code, using PBE, a GGA functional, with spin. DFT starts from a learned potential's guess (PET-MAD or PET-OMat) where that lies near the starting structure, and from the starting structure too where the guess goes far. A few collinear magnetic orders are tried wherever a moment survives, and the relaxation keeps the starting symmetry unless such an order lowers it. All this is at 0 K, for perfectly ordered crystals, without zero-point energy, spin–orbit coupling, a Hubbard U or long-range dispersion forces.", "caveats": ["Holding 4f in the core can leave false steps in formation energy against La and Lu, which keep it in the valence. We haven't measured them in PBE. A frozen 4f shell overstates the lanthanides' contraction. In our r²SCAN tests against measured cells, insulators' volumes were typically 2% too large with Pr or Nd and 1 to 2% too small with Dy to Tm, against 0.5% too large with Y, La or Lu.", "Tb's filled 4f level can really lie above the anions' bands, and narrow the gap greatly. Tb₂O₃'s measured optical gap is 3.8 eV (quoted by Gillen et al., arXiv:1208.0503), while in our test HSE06 gave 5.1 with that shell frozen.", "Our PAW files hold the 4f electrons of Tb in the core, as those of a trivalent ion, so its 4f moments and levels are left out unless a method treats that shell by name."]}, "notes": ["Tb is calculated as trivalent, with its 4f electrons held in the core, so their moment and levels are left out. Its PAW file is pslibrary's, regenerated by Quantum ESPRESSO 7.5's atomic code with an added f projector that was set by agreement with VASP.", "Holding 4f in the core can leave false steps in formation energy against La and Lu, which keep it in the valence. We haven't measured them in PBE. A frozen 4f shell overstates the lanthanides' contraction. In our r²SCAN tests against measured cells, insulators' volumes were typically 2% too large with Pr or Nd and 1 to 2% too small with Dy to Tm, against 0.5% too large with Y, La or Lu. Tb's filled 4f level can really lie above the anions' bands, and narrow the gap greatly. Tb₂O₃'s measured optical gap is 3.8 eV (quoted by Gillen et al., arXiv:1208.0503), while in our test HSE06 gave 5.1 with that shell frozen."], "structure": {"cell": {"a": 5.944, "b": 7.369, "c": 5.297}, "sites": [["Tb", "4c", 0.088, 0.25, 0.4811], ["Mn", "4a", 0, 0, 0], ["O", "4c", 0.4656, 0.25, 0.6103], ["O", "8d", 0.1697, 0.5526, 0.7025]], "relaxed_in": "PBE", "starting_structure": "a measured one from the Crystallography Open Database", "before_relaxation": {"space_group": "Pnma", "cell": {"a": 5.856, "b": 7.401, "c": 5.302}, "sites": [["Tb", "4c", 0.081, 0.25, 0.4836], ["Mn", "4a", 0, 0, 0], ["O", "4c", 0.4694, 0.25, 0.6083], ["O", "8d", 0.1733, 0.5523, 0.7085]]}}, "values": {"volume_Å3_per_atom": 11.6, "density_g_per_cm3": 7.5, "formation_energy_eV_per_atom": -2.635, "band_gap_eV": 0.73, "least_direct_gap_eV": 0.84, "magnetic_order_without_4f_moments": "antiferromagnetic", "net_spin_moment_without_4f_moments_μB_per_formula_unit": 0.0, "largest_atomic_spin_moment_without_4f_moments_μB": 3.02}, "measured": ["Measured at an unlisted temperature: a = 5.856 Å, b = 7.401 Å and c = 5.302 Å (Blasco et al., Physical Review B 62, 5609, 2000; COD 1525688). The relaxed volume is 1.0% larger. In the measured cell, the relaxed fractional coordinates put every atom within 0.05 Å of its measured place."], "notes_on_the_results": {"notes": ["Relaxed TbMnO₃: space group Pnma, 20 atoms in the primitive cell, 11.60 Å³ per atom, 7.50 g/cm³", "Neighbours: Tb has 8 O at 2.28 to 2.57 Å [1 more O at 3.22 Å]. Mn has 6 O (2 at 1.91, 2 at 1.94 and 2 at 2.27 Å) [MnO₆ octahedron, uneven bonds, angles 86 to 94°]. O1 has 2 Mn at 1.94 Å (143° apart) and 2 Tb at 2.28 and 2.35 Å. O2 has 2 Mn at 1.91 and 2.27 Å and 3 Tb (1 at 2.33, 1 at 2.52 and 1 at 2.57 Å). The shortest Tb–Mn distance is 3.07 Å, Mn–Mn 3.68 Å and Tb–Tb 3.84 Å.", "Formation energy: −2.635 eV per atom, from hcp Tb (space group P6_3/mmc), α-Mn (space group I-43m, taken as ferrimagnetic, unlike the real metal) and O₂ molecules.", "Magnetism: antiferromagnetic, with no net moment. Spins are opposed in all of the Mn–Mn pairs at 3.68 Å and in half at 3.98 Å. The spins form (120) layers 1.6 Å apart, two up and two down. The pairs that O bridges at over 140° are Mn–O–Mn at 3.68 Å (143°), all opposed; and Mn–O–Mn at 3.98 Å (144°), half opposed. The moments within atomic spheres, whose radii are about 0.4 of each atom's shortest bond and so grow with it, are Mn ±3.02; O2 ±0.06 and 0.00 μB. Tb's 4f moment is left out, since its 4f electrons are held in the core.", "This is the lowest state found from 17 collinear starts. On the structure relaxed from parallel spins, rougher runs with fewer k-points give the states these energies in meV per Mn, by the share of Mn–Mn pairs that are opposed: this order (all at 3.71 Å, half at 3.98 Å and none at 5.32 Å), −30; all at 3.71 Å, half at 3.98 Å and all at 5.32 Å, −27; half at 3.71 Å, half at 3.98 Å and none at 5.32 Å, −23; all at 3.71 Å, none at 3.98 Å and none at 5.32 Å, −21; all at 3.71 Å, all at 3.98 Å and none at 5.32 Å, −14.8; parallel, 0. With each relaxed and with the full k-points, this state lies 40 meV per Mn below parallel spins. The list leaves out further states, from −20 up.", "This order shifts atoms by up to 0.04 Å, which is averaged out in the structure above. Before that averaging, Mn has 6 O (4 at 1.91 to 1.94 and 2 at 2.23 to 2.31 Å).", "Band gap (PBE): 0.73 eV, indirect. The least direct gap is 0.84 eV. That is in the zone of the magnetic cell, which is twice as large as the crystal's primitive cell and folds its bands."]}, "run_times": {"this_calculation": ["Our DFT code, PBE single point, 17 runs (spin-polarised): from 18 s (20 atoms, 72 k-points, light settings) to 94 s (40 atoms, 36 k-points, light settings) on 4 vCPUs, summing to 14 min.", "Our DFT code, PBE single point, 10 runs (spin-polarised): from 6 s (20 atoms, 72 k-points, light settings) to 73 s (40 atoms, 96 k-points) on 16 vCPUs, summing to 4.9 min.", "Our DFT code, PBE relaxation, 5 runs (spin-polarised): from 36 s (20 atoms, 72 k-points, 8 steps) to 4.0 min (40 atoms, 36 k-points, 8 steps) on 16 vCPUs, summing to 11 min.", "Our DFT code, PBE single point with band energies, 3 runs (40 atoms, 96 k-points, spin-polarised): from 46 s (bands at 16 k-points) to 2.0 min (bands at 80 k-points) on 16 vCPUs, summing to 3.9 min.", "Together these used 6.2 vCPU-hours."]}}